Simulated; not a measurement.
{"formula": "C18H14F2N2Si", "space_group": "P-1", "property": "band gap", "method": {"name": "HSE06, without phonons or spin–orbit coupling, but for the values that name the coupling", "program": "dft", "known_error": ""}, "notes": ["HSE06's band edges were sought on its k-mesh, at points where the ground state's bands lie at or near their edges, and where its own levels pointed to a narrower gap. So a place that symmetry doesn't fix is usually taken from those bands, and is only rough.", "Coordinates of k are in the reciprocal axes of the conventional cell."], "structure": {"cell": {"a": 8.339, "b": 8.977, "c": 10.812, "alpha": 104.87, "beta": 106.83, "gamma": 93.61}, "sites": [["N", "2i", 0.2039, 0.4584, 0.3308], ["N", "2i", 0.2511, 0.4558, 0.4518], ["H", "2i", 0.0299, 0.9093, 0.5413], ["H", "2i", 0.0512, 0.372, 0.0711], ["H", "2i", 0.0708, 0.9071, 0.7739], ["H", "2i", 0.0906, 0.143, 0.9053], ["H", "2i", 0.2109, 0.7018, 0.8607], ["H", "2i", 0.2379, 0.5974, 0.0625], ["H", "2i", 0.242, 0.1911, 0.7773], ["H", "2i", 0.2986, 0.4891, 0.7048], ["H", "2i", 0.2742, 0.0913, 0.5508], ["H", "2i", 0.308, 0.9785, 0.9795], ["H", "2i", 0.4316, 0.2694, 0.387], ["H", "2i", 0.4489, 0.8612, 0.4803], ["H", "2i", 0.4782, 0.0413, 0.2202], ["H", "2i", 0.5128, 0.6569, 0.0294], ["Si", "2i", 0.1209, 0.6938, 0.3106], ["C", "2i", 0.0882, 0.8165, 0.5752], ["C", "2i", 0.1139, 0.8168, 0.7087], ["C", "2i", 0.1355, 0.6991, 0.4868], ["C", "2i", 0.144, 0.2991, 0.1026], ["C", "2i", 0.1672, 0.1701, 0.0101], ["C", "2i", 0.191, 0.701, 0.7569], ["C", "2i", 0.2092, 0.5818, 0.5374], ["C", "2i", 0.2397, 0.5822, 0.6711], ["C", "2i", 0.2386, 0.3324, 0.2387], ["C", "2i", 0.2874, 0.0775, 0.0522], ["C", "2i", 0.3227, 0.7251, 0.2744], ["C", "2i", 0.3432, 0.668, 0.1475], ["C", "2i", 0.359, 0.2393, 0.2812], ["C", "2i", 0.3634, 0.2138, 0.7631], ["C", "2i", 0.3837, 0.1128, 0.1878], ["C", "2i", 0.3812, 0.1577, 0.6361], ["C", "2i", 0.4624, 0.8135, 0.3815], ["C", "2i", 0.4984, 0.7, 0.1285], ["F", "2i", 0.0328, 0.4089, 0.8181], ["F", "2i", 0.0546, 0.8626, 0.312]], "relaxed_in": "r²SCAN+rVV10", "starting_structure": "a measured one from the Crystallography Open Database"}, "values": {"band_gap_eV": 2.94, "gap_type": "indirect", "valence_top_at": "zone-boundary point k = (0, 0.5, −0.5)", "conduction_bottom_at": "zone-boundary point k = (0.5, −0.5, 0)", "least_direct_gap_eV": 3.01, "least_direct_gap_at": "near k = (0.25, −0.44, 0.09)", "band_gap_with_spin_orbit_eV": 2.94}, "ground_state": {"method": "r²SCAN+rVV10", "program": "dft", "energy_above_hull_meV_per_atom": 256, "band_gap_eV": 2.25, "magnetic_order": "none"}, "notes_on_the_results": {"notes": ["Spin–orbit coupling doesn't change the gap in r²SCAN on this structure, and so is taken not to change HSE06's.", "The remaining notes are on the crystal's structure and ground state.", "Its volume ends 5% smaller than in the measured structure from which it began. The calculation leaves out thermal and zero-point expansion."]}, "run_times": {"this_property": ["HSE06 single point with band energies (74 atoms, 12 k-points, bands at 7 k-points): 79 s on 32 vCPUs (Intel Xeon).", "r²SCAN single point, 2 runs (74 atoms): 20 s (72 k-points) and 21 s (18 k-points) on 16 vCPUs.", "r²SCAN single point with band energies, 3 runs (74 atoms, 18 k-points): from 16 s (bands at 30 k-points) to 42 s (bands at 44 k-points) on 16 vCPUs, summing to 87 s.", "r²SCAN+SOC single point with band energies (74 atoms, 18 k-points, with a search for the band edges over many further k-points): 27 s on 16 vCPUs (AMD EPYC).", "Together these used 83 vCPU-minutes.", "Of these, the runs added for a study of the band edges with spin–orbit coupling (methods run: r²SCAN, r²SCAN+SOC) used 41 vCPU-minutes.", "A calculation may also rest on runs that weren't added for it."]}}